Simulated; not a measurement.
{"formula": "Sr2NiAgN", "space_group": "P4/mmm", "property": "electric field gradients and quadrupole couplings", "method": {"name": "r²SCAN", "program": "our DFT code", "known_error": "In our tests on 74 crystals, none a known magnet or with a U, 83 quadrupole couplings lay typically 10% from the measured ones, but small ones can be far off, and in four salts with nearly degenerate d orbitals Fe's Mössbauer splittings were mostly 1.6 to 3 times too large."}, "notes": ["The gradients are for atoms at rest. Vzz is the tensor's principal value of largest size. A coupling is the size of eQVzz/h, for the isotope's tabulated quadrupole moment Q (Stone, IAEA, INDC(NDS)-0833, 2021).", "The gradient at Ni is less sure than the known error says. In our repeats of gradients over 0.3 × 10²¹ V/m² that passed our other checks, our DFT code's and VASP's sizes differed by over a quarter at 17 of 48 sites of Ni and 12 of 44 of Ir, against 4% of all others.", "The gradients are those of the magnetic state, whose order, uneven filling of the orbitals or slight distortion can give a site a gradient or an asymmetry that the structure's symmetry forbids. Where it makes a site's atoms differ, the largest is given. An NQR line leaves out the hyperfine field of that order, which would split it."], "caution": "Some of these results are doubtful; see the notes after them.", "structure": {"cell": {"a": 5.411, "c": 3.602}, "sites": [["Sr", "2e", 0, 0.5, 0.5], ["Ni", "1a", 0, 0, 0], ["Ag", "1c", 0.5, 0.5, 0], ["N", "1b", 0, 0, 0.5]], "relaxed_in": "r²SCAN", "starting_structure": "a calculated one from the Alexandria database"}, "values": {"sites": {"Sr": {"Vzz_1e21_V_per_m2": -12.7, "asymmetry": 0.31, "isotope": "87Sr", "quadrupole_coupling_size_MHz": 93.8, "highest_NQR_line_MHz": 15.5}, "Ni": {"Vzz_1e21_V_per_m2": -1.76, "asymmetry": 0.0, "isotope": "61Ni", "quadrupole_coupling_size_MHz": 6.9, "highest_NQR_line_MHz": 3.45}, "Ag": {"Vzz_1e21_V_per_m2": -5.08, "asymmetry": 0.0}, "N": {"Vzz_1e21_V_per_m2": -1.43, "asymmetry": 0.0, "Vzz_axis": "along c (towards a neighbouring Ni)", "isotope": "14N", "quadrupole_coupling_size_MHz": 0.706, "highest_NQR_line_MHz": 0.53}}}, "ground_state": {"method": "r²SCAN", "program": "our DFT code", "energy_above_hull_meV_per_atom": 47, "magnetic_order": "ferromagnetic", "kind_of_order_is_decided_in_this_method": false}, "notes_on_the_results": {"notes": ["By Löwdin's projections, N's p orbital along the axis of Vzz holds 1.44 electrons, and the two across it 1.42 each on average. These counts move charge from anions to cations, so they compare only between sites with like neighbours, and to about 0.03 electron. In our tests an imbalance of under 0.2 electron followed the gradient poorly.", "At Sr, Ni and Ag, a coarser mesh of k-points may change the gradient by up to a quarter, or by 0.04 × 10²¹ V/m² where it is small.", "The remaining notes are on the crystal's structure and ground state.", "The magnetic order is undecided, since the lowest states are too close to rank with confidence. DFT often gives a metal weak moments that the real one lacks, so this one's may not be real."]}, "run_times": {"this_property": ["Our DFT code, r²SCAN single point with electric field gradients (5 atoms, 3,630 k-points, spin-polarised): 47 s on 16 vCPUs (AMD EPYC).", "Our DFT code, r²SCAN single point with electric field gradients (5 atoms, 1,764 k-points, spin-polarised): 84 s on 4 vCPUs (AMD EPYC).", "Our DFT code, r²SCAN single point (5 atoms, 896 k-points, spin-polarised): 44 s on 4 vCPUs (AMD EPYC).", "Together these used 21 vCPU-minutes."]}}